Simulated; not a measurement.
{"formula": "SrCo4As12", "space_group": "Im-3", "property": "orbital make-up of the electronic states", "method": {"name": "r²SCAN, with Löwdin's projections of the states", "program": "our DFT code", "known_error": "In our tests on 61 crystals, our DFT code and VASP agreed within 0.05 eV on a centre and 1 point on a share nine times in ten, but another choice of orbitals often changes a share by 10 to 60% of itself, and typically moves a centre by 0.1 eV, or by 0.3 for an early metal's d and 0.7 for a metal's p."}, "notes": ["Our DFT code projects the states on free atoms' orbitals, made orthogonal by Löwdin's method, and our own script averages over energy, so counts and shares are approximate.", "A shell's centre is the mean energy of the middle 80% of its filled states, over all its element's atoms, and its marks are the means around their 10% and 90% points. Its count includes its share of the bonds, so a formally empty shell has one too.", "Energies are from the Fermi level, and states are counted down to −12 eV, or −17 for As 4s and As 4p. A shell may have gaps between its marks, so its centre is a mean and needn't be a level. Weight in a distant band can pull a mark far out, and the centre too.", "Densities of states are of both spins, and are converged to about 5%, except beside narrow peaks and in dips. Those at the Fermi level are averaged over about 0.1 eV, so beside a steep edge they take in its tail.", "The rest of the states lies in shells that aren't named, such as most elements' outer s, or in no orbital, as between the atoms. Most metals' empty p shells aren't projected on, so their neighbours' counts and shares take in part of that weight.", "The empty d shell of Sr is projected on for the shares, and not for the counts.", "The d shell of Sr is wide enough to take in part of the neighbours' states, so its weight at the Fermi level can be too high.", "The remaining notes are on the crystal's structure and ground state.", "r²SCAN puts the magnetic metals Cr, Fe and Co too low in energy beside many of their compounds, so one that has been made can seem unstable, most of all where that element is among its competing phases.", "r²SCAN can give a metal moments that are too large, or that the real one lacks, and can choose the wrong order."], "values": {"filled_shells": {"Co 3d": {"electrons_per_atom": 7.9, "centre_eV": -2.57, "lower_mark_eV": -4.5, "upper_mark_eV": -1.6}, "As 4s": {"electrons_per_atom": 1.7, "centre_eV": -11.76, "lower_mark_eV": -14.5, "upper_mark_eV": -6.7}, "As 4p": {"electrons_per_atom": 3.4, "centre_eV": -4.38, "lower_mark_eV": -8.9, "upper_mark_eV": -1.9}}, "states_at_the_fermi_level_per_eV_per_atom": 0.33, "mean_states_per_eV_per_atom_in_ranges_from_the_fermi_level": {"−1.5 to 0 eV": 0.16, "−0.3 to 0 eV": 0.22, "0 to 0.3 eV": 0.5, "0 to 1.5 eV": 0.56}, "shares_at_the_fermi_level_percent": {"As 4p": 41, "Co 3d": 39, "As 4s": 13, "Sr 4d": 2, "the rest": 4}, "states_at_the_fermi_level_per_eV_per_atom_of_its_element": {"Sr 4d": 0.13, "Co 3d": 0.55, "As 4s": 0.061, "As 4p": 0.19}}, "structure": {"cell": {"a": 8.336}, "sites": [["Sr", "2a", 0, 0, 0], ["Co", "8c", 0.25, 0.25, 0.25], ["As", "24g", 0, 0.1537, 0.347]], "relaxed_in": "r²SCAN", "starting_structure": "a calculated one from the Alexandria database"}, "ground_state": {"method": "r²SCAN", "program": "our DFT code", "energy_above_hull_meV_per_atom": 51, "magnetic_order": "ferromagnetic"}, "notes_on_the_results": {"notes": ["Within 1.5 eV of the Fermi level the density of states, per eV and atom and averaged over about 0.1 eV, is highest (0.85) at the lower end of that range. Within 1.5 eV of the Fermi level it is lowest (0.007) at −0.75 eV."]}, "run_times": {"this_property": ["Our DFT code, r²SCAN single point with density of states, 2 runs (17 atoms, 6×6×6 k-mesh, 11×11×11 k-mesh for the density of states, spin-polarised): 61 to 91 s each on 16 vCPUs.", "Of these, the runs added for the analysis of the shells (methods run: r²SCAN) used 24 vCPU-minutes.", "Of these, the runs added for the analysis of the Fermi level (methods run: r²SCAN) used 16 vCPU-minutes.", "A calculation may also rest on runs that weren't added for it."]}}